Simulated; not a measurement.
{"material": "amorphous Si₉₂La₈ oxynitride with 65% N", "nominal_atomic_percent": {"La": 3.23, "N": 38.78, "O": 20.88, "Si": 37.11}, "how_its_cells_were_made": "The learned potential PET-MAD-S 1.6 cooled 6 melts of about 100 atoms (starting temperature 3500 to 4400 K) at 76 to 96 K/ps, with its pressure corrected to DFT's, to 45% of their starting temperature, and then to 300 K in a few ps. VASP, in r²SCAN+rVV10 without spin, then relaxed each glass's atoms and volume at 0 K. Springs kept the hot anions from pairing. So fast a quench leaves more disorder than a real glass has, and the composition may really crystallise or unmix.", "cells": 6, "density": {"method": "The volume that VASP's r²SCAN+rVV10 gave after the learned potential's quench.", "known_error": "It was 4% from the measured density (root mean square) in 45 oxide glasses and dense films.", "g_per_cm3": 3.27}, "thermal_conductivity": {"method": "Calculated by the harmonic theory of Allen and Feldman, in r²SCAN+rVV10 without spin, by our plane-wave PAW DFT code. That relaxed each cell's atoms again at its volume, to 0.003 eV/Å, and found its force constants by perturbation theory, at 500 eV and Γ. They were interpolated to 4×4×4 wavevectors, with the long-ranged forces of the Born charges. A mode's diffusivity sums its couplings to the others by the heat flux, and we gave that sum's delta function a Gaussian's standard deviation of 1.7 to 1.8 meV, which is four spacings of the lower half of the modes. The modes have Bose–Einstein statistics, and the structure is frozen at every temperature. Anharmonicity, the long free paths of sound waves, any electrons' heat and a film's interfaces are left out.", "known_error": "It usually reads low, and it failed its check on films. For about 55 bulk oxide glasses at room temperature, it gave a median 0.8 of the measured value, and 0.65 to 1.1 for eight in ten. About a quarter of those were measured as diffusivities, which we multiplied by our own heat capacities. For 19 oxide and nitride films the median was 0.8 too, but that range was 0.5 to 1.6, and it predicted the changes between one laboratory's films no better than assuming none. In–Zn and In–Ga–Zn oxides read 0.45 to 0.75, and no oxide of Hf or Zr could be checked. Other temperatures are nearly unchecked, and the cold values can be much lower still, as Si₃N₄'s was at 100 K.", "numerical_tests": "In tests on three to fourteen oxide cells each, other k-points, a higher cutoff or HSE06 moved the value at 300 K by under 2%. Twice the atoms moved Al₂O₃'s by 2%, and SiO₂'s by −1 ± 8%. VASP's force constants, with our own sum, agreed within 3% in two cells.", "at_300_k_w_per_m_k": 1.09, "its_standard_error_over_the_cells": 0.02, "by_cell_at_300_k_w_per_m_k": {"1": 1.12, "2": 1.06, "3": 1.09, "4": 1.14, "5": 1.04, "6": 1.1}, "thermal_diffusivity_at_300_k_mm2_per_s": 0.548, "by_temperature_w_per_m_k": {"100 K": 0.402, "150 K": 0.648, "200 K": 0.839, "250 K": 0.983, "300 K": 1.09, "400 K": 1.24, "500 K": 1.33, "600 K": 1.39}}, "minimum_thermal_conductivity": {"method": "Cahill and Pohl's formula, for comparison, with the speeds of sound from Voigt's averages of VASP's r²SCAN+rVV10 elastic constants. For those a learned potential proposed how the ions follow a strain.", "known_error": "For about 75 oxides and nitrides, the value at 300 K was a median 1.0 times the measured one, and 0.7 to 1.6 for eight in ten. Such cells' Young's moduli average about a fifth under the measured ones, so the speeds are probably a tenth low.", "longitudinal_and_transverse_speeds_km_per_s": [8.14, 4.62], "at_300_k_w_per_m_k": 1.4, "at_high_temperature_w_per_m_k": 1.8}, "thermodynamics": {"method": "Our harmonic sums over the same r²SCAN+rVV10 modes of our DFT code, at constant volume.", "known_error": "They weren't checked against measurements. They leave out anharmonicity, expansion, the glass transition and the configurational entropy.", "heat_capacity_j_per_g_k": {"100 K": 0.174, "150 K": 0.303, "200 K": 0.42, "250 K": 0.523, "300 K": 0.61, "400 K": 0.74, "500 K": 0.826, "600 K": 0.883}, "vibrational_entropy_at_300_k_j_per_k_and_mole_of_atoms": 11.9, "zero_point_energy_mev_per_atom": 106.0}, "vibrations": {"method": "Our sums over the same harmonic r²SCAN+rVV10 modes and Allen–Feldman diffusivities of our DFT code, with the cells pooled. A participation ratio is 1 where all atoms share a mode's energy equally.", "known_error": "They weren't checked against measurements. In four cells of various glasses, VASP's wavenumbers agreed within about 5 cm⁻¹ (root mean square). So small a cell describes the lowest band poorly, and overstates a localised mode's participation ratio.", "columns": ["per cent of the modes", "their mean diffusivity in mm²/s", "per cent of the conductivity at 300 K", "their mean participation ratio at Γ", "per cent of the infrared intensity at Γ, by the Born charges of every cell"], "by_wavenumber_per_cm": {"0 to 100": [3.0, 0.84, 7.9, 0.05, 0.4], "100 to 200": [8.9, 0.719, 19.4, 0.38, 0.9], "200 to 300": [11.5, 0.7, 22.5, 0.48, 1.3], "300 to 400": [13.2, 0.626, 20.7, 0.48, 3.4], "400 to 500": [12.0, 0.499, 13.1, 0.46, 7.0], "500 to 600": [8.0, 0.405, 6.0, 0.43, 5.9], "600 to 700": [7.9, 0.328, 3.9, 0.35, 6.7], "700 to 800": [8.4, 0.235, 2.3, 0.31, 13.3], "800 to 900": [8.5, 0.216, 1.7, 0.24, 24.1], "900 to 1000": [7.5, 0.22, 1.2, 0.19, 19.3], "1000 to 1100": [6.4, 0.261, 0.9, 0.19, 11.3], "1100 to 1200": [3.8, 0.213, 0.3, 0.09, 4.9], "1200 to 1300": [0.9, 0.097, 0.0, 0.04, 1.2], "1300 to 1400": [0.1, 0.06, 0.0, 0.02, 0.4]}}, "dielectric_response": {"method": "Perturbation theory in r²SCAN+rVV10 by our DFT code, on a shifted 2×2×2 mesh, with the ions' part from the harmonic modes at Γ. One soft mode can dominate that part in a cell, so these are medians over every cell.", "known_error": "These weren't themselves checked against measurements. In 356 oxide cells both constants were a median 2% above those of a method in VASP, whose static constant erred by about 25% against measured oxides. That one was 1.6 to 1.8 times too high for five of nine films with much La or Zr, and only 0.4 to 0.6 of the four highest measured constants, those of Nb₂O₅, SrTa₂O₆, LaLuO₃ and a bismuth borate.", "electronic_dielectric_constant": 3.67, "static_dielectric_constant": 8.83, "mean_born_charges_e": {"La": 3.99, "N": -2.37, "O": -2.0, "Si": 3.26}}, "run_times": ["r²SCAN+rVV10 relaxation, perturbation theory with a field and Allen–Feldman sums in our DFT code, 6 runs (99 to 102 atoms): 329 to 456 s each on 16 vCPUs (AMD EPYC)."]}